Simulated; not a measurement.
{"material": "amorphous Ni₅₈Zr₃₅Si₇", "nominal_atomic_percent": {"Ni": 58.0, "Si": 7.0, "Zr": 35.0}, "how_its_cells_were_made": "The learned potential PET-MAD-S 1.6 cooled 6 melts of about 100 atoms (starting temperature 2100 to 2400 K) at 23 to 26 K/ps, with its pressure corrected to DFT's, to 45% of their starting temperature, and then to 300 K in a few ps. VASP, in r²SCAN at one k-point, without spin, then relaxed each glass's atoms and volume at 0 K. So fast a quench leaves more disorder than a real glass has, and the composition may really crystallise or unmix.", "cell": "Number 6 of 6. One cell's values scatter about the glass's.", "atoms_in_the_cell": {"Ni": 58, "Si": 7, "Zr": 35}, "structure": {"method": "A learned potential's quench, relaxed in r²SCAN by VASP.", "cubic_cell_side_angstrom": 11.381, "positions_angstrom": {"Ni": [[2.64, 11.15, 7.23], [8.32, 10.88, 0.48], [7.17, 3.84, 2.05], [3.38, 2.33, 8.32], [8.07, 4.82, 4.3], [7.88, 8.82, 3.12], [9.0, 10.95, 7.65], [7.64, 1.58, 10.19], [1.03, 10.77, 5.44], [6.83, 1.33, 1.22], [4.78, 3.83, 0.99], [7.9, 2.2, 3.49], [10.46, 6.16, 1.19], [5.75, 7.59, 2.11], [3.87, 9.21, 6.28], [3.12, 4.74, 8.21], [0.24, 11.12, 7.75], [2.17, 8.5, 4.57], [0.23, 7.05, 6.2], [2.78, 2.27, 1.41], [2.52, 8.15, 10.76], [4.33, 1.48, 6.27], [6.33, 11.38, 4.23], [5.73, 1.94, 8.34], [1.3, 10.26, 3.0], [1.19, 3.3, 8.76], [9.51, 2.33, 6.84], [10.62, 11.23, 1.4], [10.77, 10.76, 10.26], [3.62, 6.16, 10.13], [8.37, 9.75, 5.42], [6.27, 5.48, 6.15], [4.42, 0.02, 8.77], [10.17, 2.07, 4.53], [1.4, 4.69, 6.5], [10.09, 6.61, 3.66], [10.53, 4.21, 8.24], [8.59, 4.63, 0.17], [3.97, 6.15, 1.22], [8.16, 0.84, 5.6], [3.73, 10.42, 11.04], [0.48, 1.78, 0.11], [5.04, 3.9, 9.77], [8.93, 9.28, 10.06], [3.58, 6.65, 3.6], [11.37, 8.07, 10.52], [9.63, 6.38, 7.68], [5.85, 7.96, 6.91], [5.26, 6.05, 8.44], [3.02, 4.32, 2.66], [0.9, 3.45, 4.26], [0.6, 8.01, 2.42], [1.47, 9.5, 9.09], [7.35, 8.42, 0.45], [0.89, 3.84, 1.62], [7.98, 8.81, 7.77], [4.9, 8.31, 11.33], [6.58, 8.01, 9.55]], "Si": [[7.37, 6.6, 7.97], [7.75, 1.36, 7.9], [10.29, 0.1, 5.84], [6.75, 3.32, 11.27], [5.11, 3.97, 7.49], [1.67, 8.89, 6.83], [3.26, 0.09, 1.76]], "Zr": [[8.83, 11.3, 3.24], [9.81, 8.8, 1.23], [4.7, 1.45, 10.98], [3.58, 6.59, 6.28], [6.05, 5.98, 11.1], [6.12, 10.75, 6.75], [1.03, 1.96, 6.48], [10.85, 8.96, 4.57], [0.78, 1.32, 2.88], [3.43, 3.61, 5.2], [6.71, 10.54, 9.86], [4.05, 8.76, 8.81], [8.28, 7.19, 5.46], [9.1, 6.78, 10.2], [5.04, 2.04, 2.94], [9.97, 4.03, 2.72], [10.98, 4.22, 10.76], [1.51, 6.36, 0.72], [2.66, 3.86, 10.77], [1.12, 6.33, 8.69], [10.25, 1.58, 9.11], [10.5, 8.84, 7.99], [10.24, 4.58, 5.79], [1.21, 5.92, 3.94], [7.85, 4.02, 8.68], [1.93, 0.74, 9.57], [9.26, 1.91, 0.74], [8.04, 6.39, 2.09], [3.49, 11.12, 4.52], [5.55, 8.6, 4.44], [1.22, 10.09, 0.4], [3.25, 8.66, 2.11], [5.89, 10.34, 1.71], [6.68, 2.86, 5.62], [5.54, 5.18, 3.46]]}}, "density": {"method": "The volume that VASP's r²SCAN gave after the learned potential's quench.", "known_error": "Against 31 measured amorphous metals it was 3% high on average, and its root-mean-square error in a change was 9%.", "g_per_cm3": 7.65}, "resistivity": {"method": "Calculated by the Kubo–Greenwood formula, in r²SCAN without spin, by our plane-wave PAW DFT code, at 500 eV on a shifted 3×3×3 mesh. The formula's delta function is broadened to a half-width of 0.1 eV at 1/e of its height. The conductivity is averaged over the axes. The structure is VASP's relaxed one, with no thermal motion, so the temperature enters only by the Fermi function. Spin–orbit coupling, localisation beyond the cell, and a real sample's impurities, voids and surfaces are left out.", "known_error": "It narrowly missed our bar on 93 measured amorphous metals with under 40% of Mn, Fe and Co. It was about 10% low on average, and the root-mean-square error of the logarithm was 26% (32% among films), against 53% for one constant. By a split made afterwards, the 71 that are based on transition metals give 21% against 28%, with 83% of clearly different pairs in the right order, where our bar is 85%. All ten that measure over 300 µΩ cm came out at 0.4 to 0.7 of that. Only one of the 93 held nitrogen, and none was a boride or phosphide of an early transition metal.", "cautions": ["Some of these results are doubtful; see the notes after them."], "at_300_k_microohm_cm": 187.0, "at_other_broadenings_microohm_cm": {"0.05 eV": 194.0, "0.2 eV": 183.0, "0.4 eV": 174.0}, "notes_on_the_results": {"cautions": ["In this cell, the program found no broadening at which the conductivity is level at 300 K.", "Among the checked alloys that were calculated at 100 to 200 µΩ cm, one constant did as well as this method (22%), so a small difference from another such alloy may not be real."]}}, "density_of_states": {"method": "Our sums over the same levels, in r²SCAN without spin, by our plane-wave PAW DFT code, each broadened by exp(−x²/s²) with s = 0.15 eV, and counting both spins.", "known_error": "It wasn't checked against measurements. A measured Sommerfeld coefficient is larger than the bare one, by the electrons' coupling to vibrations and spins.", "at_the_fermi_level_per_ev_and_atom": 0.68}, "run_times": ["r²SCAN ground state and Kubo–Greenwood sums in our DFT code (100 atoms): 254 s on 16 vCPUs (AMD EPYC)."]}